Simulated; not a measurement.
{"formula": "La2NTeF", "space_group": "I-4m2", "property": "lattice thermal conductivity", "of": {"temperature_K": 600}, "method": {"name": "the phonons' Boltzmann equation with three-phonon, four-phonon and isotope scattering, and wave-like tunnelling between branches, on forces from r²SCAN", "program": "The DFT code, phono3py 4.13 and FourPhonon 1.3, with our own scripts for the force constants", "known_error": "In our test of r²SCAN near 300 K on 7 crystals with such strongly damped phonons, it was typically a factor of 1.4 from the measured value, and mostly too low."}, "notes": ["The crystal is taken as perfectly ordered, and any mixing of its elements on one kind of site, as in a solid solution, would usually lower the conductivity, and greatly if their masses differ widely.", "The conductivity is a mean over directions, for the perfect lattice as it is at 0 K, whether or not that survives to this temperature.", "The force constants were fitted to the forces in 138 randomly displaced supercells, with Born charges found by perturbation theory with r²SCAN.", "The strongest bonds set the cubic forces' share, which says little of a loosely held atom.", "The carriers' medians are weighted by the heat that each mode carries, and that of the free path needn't be the product of the other two. These medians follow whichever modes still carry the heat, so more scattering can raise them.", "The carriers' speed along a direction is only its part that way, and the figures that name no direction are of the mean.", "Branches are counted from the lowest at each wavevector.", "The phonons' mesh has 2,890 wavevectors, and a listed mode's share of the heat is that of all its equivalent wavevectors together. The modes nearest Γ also stand for the longer waves that the mesh misses, so their shares, and those of the lowest frequencies, depend on the mesh. The four-phonon rates are sampled at random, so the lifetime and share of a mode that is scattered mostly that way can be far off.", "Tunnelling between branches is in the conductivity, and is left out of the shares of the heat and of the medians.", "Wavevectors q are in the reciprocal axes of the conventional cell.", "The values leave out spin–orbit coupling.", "The remaining notes are on the crystal's structure and ground state.", "The gap in r²SCAN is typically 20 to 30% too narrow, by our tests.", "With spin–orbit coupling a gap in r²SCAN is usually too narrow, so it needn't be nearer the real one than the gap without."], "caution": "Some of these results are doubtful; see the notes after them.", "structure": {"cell": {"a": 4.139, "c": 13.339}, "sites": [["La", "4e", 0, 0, 0.3449], ["N", "2c", 0, 0.5, 0.25], ["Te", "2a", 0, 0, 0], ["F", "2d", 0, 0.5, 0.75]], "relaxed_in": "r²SCAN", "starting_structure": "a calculated one from the Alexandria database"}, "values": {"conductivity_W_per_m_K": 1.9, "conductivity_by_axis_W_per_m_K": {"a": 2.4, "b": 2.4, "c": 0.99}, "isotopically_pure_conductivity_W_per_m_K": 1.9, "conductivity_in_100_nm_grains_W_per_m_K": 1.7, "conductivity_by_axis_within_one_100_nm_grain_W_per_m_K": {"a": 2.1, "b": 2.1, "c": 0.77}, "frequency_below_which_heat_is_carried_in_100_nm_grains_cm-1": {"50%": 64, "90%": 329}, "percent_of_heat_by_the_lowest_three_branches_in_100_nm_grains": 62, "lattice_thermal_diffusivity_mm2_per_s": 1.1, "isochoric_heat_capacity_MJ_per_m3_K": 1.76, "heat_carriers": {"median_free_path_nm": 7.4, "median_speed_km_per_s": 2.2, "median_lifetime_ps": 3.4, "percent_of_heat_capacity_that_carries_half_the_heat": 3.2}, "heat_carriers_along_the_best_direction": {"median_speed_km_per_s": 1.7, "median_lifetime_ps": 3.0, "percent_of_heat_capacity_that_carries_half_the_heat": 3.0}, "heat_carriers_along_the_worst_direction": {"median_speed_km_per_s": 1.9, "median_lifetime_ps": 7.0, "percent_of_heat_capacity_that_carries_half_the_heat": 0.28}, "frequency_below_which_heat_is_carried_cm-1": {"50%": 57, "90%": 322}, "percent_of_heat_by_frequency_cm-1": {"0 to 50": 42, "50 to 100": 35, "100 to 150": 7, "150 to 200": 2, "200 to 250": 0, "250 to 300": 1, "300 to 350": 7, "350 to 400": 2, "over 400": 3}, "percent_of_heat_by_branch": {"1": 16, "2": 28, "3": 23, "4": 5, "5": 5, "6": 2, "7 to 15": 21}, "modes_that_carry_the_most_heat": [{"branch": 3, "at": "q = (1/17, 0, 0)", "equivalent_wavevectors": 4, "frequency_cm-1": 22, "speed_km_per_s": 4.7, "lifetime_ps": 31, "percent_of_heat": 3.8}, {"branch": 2, "at": "q = (1/17, 0, 1/5)", "equivalent_wavevectors": 8, "frequency_cm-1": 17, "speed_km_per_s": 2.5, "lifetime_ps": 42, "percent_of_heat": 2.6}, {"branch": 2, "at": "q = (1/17, 1/17, 0)", "equivalent_wavevectors": 4, "frequency_cm-1": 20, "speed_km_per_s": 2.9, "lifetime_ps": 56, "percent_of_heat": 2.2}, {"branch": 3, "at": "q = (0, 0, 1/5)", "equivalent_wavevectors": 2, "frequency_cm-1": 19, "speed_km_per_s": 3.9, "lifetime_ps": 42, "percent_of_heat": 1.9}, {"branch": 2, "at": "q = (1/17, 0, 0)", "equivalent_wavevectors": 4, "frequency_cm-1": 12, "speed_km_per_s": 2.4, "lifetime_ps": 39, "percent_of_heat": 1.2}, {"branch": 3, "at": "q = (2/17, 1/17, 1/5)", "equivalent_wavevectors": 16, "frequency_cm-1": 47, "speed_km_per_s": 3.7, "lifetime_ps": 5.7, "percent_of_heat": 1.2}, {"branch": 3, "at": "q = (1/17, 0, 1/5)", "equivalent_wavevectors": 8, "frequency_cm-1": 27, "speed_km_per_s": 4.0, "lifetime_ps": 7.3, "percent_of_heat": 1.1}, {"branch": 2, "at": "q = (2/17, 0, 2/5)", "equivalent_wavevectors": 8, "frequency_cm-1": 33, "speed_km_per_s": 2.4, "lifetime_ps": 27, "percent_of_heat": 1.1}], "heat_capacity_weighted_anharmonic_linewidth_percent_of_frequency": 5.3, "cubic_forces_at_classical_thermal_displacements_percent_of_harmonic": 21, "four_phonon_percent_of_heat_carrying_phonons_scattering": 20, "tunnelling_percent_of_conductivity": 10}, "ground_state": {"method": "r²SCAN", "program": "dft", "energy_above_hull_meV_per_atom": 79, "magnetic_order": "none"}, "notes_on_the_results": {"notes": ["The conductivity would be 32% higher without four-phonon scattering, and 5% lower in the relaxation-time approximation.", "Our own correction for the longest sound waves, which phono3py's mesh samples poorly, gives 6% of the conductivity.", "The grains' walls are taken to scatter every phonon. The conductivity in grains includes 0.20 W/(m K) of tunnelling, which was calculated again with the walls' scattering added to the modes' widths. The values by axis within one grain include tunnelling.", "Tunnelling isn't calculated again for the mean values without four-phonon scattering and with one isotope of each element, but is held at 0.20 W/(m K).", "By the fitted force constants, the lowest optical mode at Γ is 67 cm⁻¹, moving the atoms mostly perpendicular to c, with 55% of its kinetic energy on Te and 44% on La; and the lowest mode of the waves that double the cell, at the zone-boundary point q = (0, 0, 1), is 29 cm⁻¹, moving the atoms mostly perpendicular to c, with 90% of its kinetic energy on La. Under 40 cm⁻¹ the fit can be off by tens of cm⁻¹, and can hide a weak instability. A mode can be low because its atoms are heavy, so these shares needn't show which atom is held most loosely.", "At 600 K its phonons are strongly damped. Heat then also shifts their frequencies, which is left out, and can change the value by a third or more.", "A separate calculation of its harmonic spectrum, by frozen waves, found no imaginary mode at its own wavevectors.", "The remaining notes are on the crystal's structure and ground state.", "The crystal lies 79 meV per atom above another structure of this formula, one from our own calculations in space group Cmme."]}, "run_times": {"this_property": ["Drawing of randomly displaced supercells: 1 s on 4 vCPUs (Intel Xeon).", "r²SCAN single point, 142 runs: from 9 s (20 atoms, 6 k-points) to 30 s (30 atoms, 12 k-points) on 4 vCPUs (AMD EPYC), summing to 40 min.", "r²SCAN DFPT permittivity and Born charges with their ground state (5 atoms, 147 k-points, further k-points of its own for the field's response): 41 s on 4 vCPUs (AMD EPYC).", "phono3py and FourPhonon, phonon Boltzmann transport with three-phonon scattering and randomly sampled four-phonon processes, after a fit of force constants to given forces (5 atoms, 2,890 three-phonon q-points): 3.8 min on 16 vCPUs (AMD EPYC).", "Together these used 3.7 vCPU-hours."]}}